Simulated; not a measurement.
{"series": "Sc on Zr's site in different crystals", "what_changes": "the host, in order of its band gap", "about": "These values are gathered from the members' own records, and the series may have further members that aren't given here. A pair of members is compared in the methods that have both. The methods disagree on it if two put it in opposite orders, each by more than any stated margin, and it's otherwise too close to tell if one is within that margin. Signs are counted likewise. A percentage is null where the mean size is within the margin. Agreement between methods doesn't show that they're right.", "quantities": [{"quantity": "formation energy from the elements at 0 K, with the Fermi level in mid-gap, in eV", "methods_and_checks": ["The guest comes from its element at 0 K, and any atom that it replaces returns to its own, so no compound limits their chemical potentials. The Fermi level is in the middle of HSE06's gap, and each method has its own lowest charge there. The elements have r²SCAN's structures and magnetic orders in each method, but for weak moments and moves worth under 0.05 eV, and any change that r²SCAN found in a larger supercell is added in each. Unless it's noted otherwise, the r²SCAN and rev-vdW-DF2 values are VASP's, shifted by our DFT code's difference from it on single points in r²SCAN. The HSE06 value comes from the same code and supercells as its levels, with no dispersion forces. The rev-vdW-DF2 value comes from single points in VASP on r²SCAN's structures and spins, at each charge within 0.5 eV of the lowest in r²SCAN. HSE06's and rev-vdW-DF2's formation energies haven't been checked against measurements."], "members": [{"member": "PbZrO3 (Pbam)", "note": "HSE06's value rests on elemental Sc and Zr, and a hybrid is poorly suited to a metal with partly filled d bands. The host is probably unstable at 0 K.", "r²SCAN": 0.74, "HSE06": 0.65, "rev-vdW-DF2": 0.55}, {"member": "ZrO2 (P2_1/c)", "note": "HSE06's value rests on elemental Sc and Zr, and a hybrid is poorly suited to a metal with partly filled d bands.", "r²SCAN": 0.96, "HSE06": 0.91, "rev-vdW-DF2": 0.75}, {"member": "HfZrO4 (Cmmm)", "note": "HSE06's value rests on elemental Sc and Zr, and a hybrid is poorly suited to a metal with partly filled d bands.", "r²SCAN": 0.64, "HSE06": 0.6, "rev-vdW-DF2": 0.47}, {"member": "HfZrO4 (P-1)", "note": "HSE06's value rests on elemental Sc and Zr, and a hybrid is poorly suited to a metal with partly filled d bands.", "r²SCAN": 0.86, "HSE06": 0.82, "rev-vdW-DF2": 0.69}, {"member": "ZrO2 (Pca2_1)", "note": "HSE06's value rests on elemental Sc and Zr, and a hybrid is poorly suited to a metal with partly filled d bands.", "r²SCAN": 0.8, "HSE06": 0.75, "rev-vdW-DF2": 0.59}, {"member": "HfZrO4 (P2_1)", "note": "HSE06's value rests on elemental Sc and Zr, and a hybrid is poorly suited to a metal with partly filled d bands.", "r²SCAN": 0.68, "HSE06": 0.64, "rev-vdW-DF2": 0.53}, {"member": "ZrO2 (P4_2/nmc)", "note": "HSE06's value rests on elemental Sc and Zr, and a hybrid is poorly suited to a metal with partly filled d bands.", "r²SCAN": 0.93, "HSE06": 0.88, "rev-vdW-DF2": 0.73}, {"member": "ZrSiO4 (I4_1/amd)", "note": "HSE06's value rests on elemental Sc and Zr, and a hybrid is poorly suited to a metal with partly filled d bands.", "r²SCAN": 0.9, "HSE06": 0.81, "rev-vdW-DF2": 0.74}], "agreement": {"margin": 0.1, "all methods": {"on_each_member's_sign": {"agree": 8, "disagree": 0}, "on_each_pair's_order": {"agree": 15, "disagree": 0, "too_close_to_tell": 13}}, "HSE06 against r²SCAN": {"on_each_member's_sign": {"agree": 8, "disagree": 0}, "on_each_pair's_order": {"agree": 16, "disagree": 0, "too_close_to_tell": 12}, "mean_difference": -0.0563, "mean_absolute_difference_as_percent_of_the_mean_size": 6.9, "mean_absolute_difference_in_changes_between_members_as_percent_of_their_mean_size": 15.6}, "rev-vdW-DF2 against r²SCAN": {"on_each_member's_sign": {"agree": 8, "disagree": 0}, "on_each_pair's_order": {"agree": 15, "disagree": 0, "too_close_to_tell": 13}, "mean_difference": -0.183, "mean_absolute_difference_as_percent_of_the_mean_size": 22.4, "mean_absolute_difference_in_changes_between_members_as_percent_of_their_mean_size": 19.4}}}, {"quantity": "the donor level, at which it stops being positive, in eV below the conduction-band bottom", "methods_and_checks": ["Each member is one guest atom in a supercell at one k-point, corrected for the cell's size, and usually by a larger cell in r²SCAN, which in narrow gaps has four. With VASP its structures were searched for in PBEsol and relaxed in r²SCAN, with rVV10 where that is named. The hybrids HSE06 and DD-RSH-CAM, in our DFT code, start mainly from those and from each other's, and r²SCAN's levels are set against HSE06's band edges, so the three aren't independent. Spin–orbit coupling is left out. Where an element has several sites, members may be on different ones. A value that isn't settled is left out, and the members' own records have further doubts. On 104 measured levels r²SCAN was 14% of the gap off on average, which passed our mark. It missed on 3d metals on a site and in Ge. On 105 measured levels HSE06 was 13% of the gap off on average, which passed our mark. It missed on 3d metals on a site, on interstitials and in Ge. On 98 measured levels DD-RSH-CAM was 16% of the gap off on average, which passed our mark. It missed on 3d metals on a site, on interstitials, in Ge, on single acceptors, on interstitial hydrogen and on 3d metals. The tests of the method as it's run here weren't blind: the calculation, and our rules for which values count, were refined after results on those cases had been seen, though nothing was fitted to them. In earlier blind tests against measurement, all three passed our mark on hydrogen and missed it on single donors, and r²SCAN passed it on 3d metals and missed it on single acceptors. A level in the gap is never negative, so the tally of signs says nothing here."], "members": [{"member": "ZrO2 (P2_1/c)", "note": "It is (+1/−1) in each method.", "r²SCAN": 4.33, "HSE06": 4.26, "DD-RSH-CAM": 4.62}, {"member": "HfZrO4 (Cmmm)", "note": "It is (+1/−1) in HSE06. It isn't settled in r²SCAN.", "HSE06": 4.89, "DD-RSH-CAM": 5.46}, {"member": "HfZrO4 (P-1)", "note": "It is (+1/−1) in HSE06 and DD-RSH-CAM. It rests on a trapped carrier's orbital in r²SCAN.", "r²SCAN": 4.57, "HSE06": 4.47, "DD-RSH-CAM": 4.84}, {"member": "ZrO2 (Pca2_1)", "note": "It is (+1/−1) in each method.", "r²SCAN": 4.56, "HSE06": 4.43, "DD-RSH-CAM": 4.71}, {"member": "HfZrO4 (P2_1)", "note": "It is (+1/−1) in HSE06 and DD-RSH-CAM. It rests on a trapped carrier's orbital in r²SCAN.", "r²SCAN": 4.84, "HSE06": 4.7, "DD-RSH-CAM": 4.99}, {"member": "ZrO2 (P4_2/nmc)", "note": "It is (+1/−1) in each method.", "r²SCAN": 4.33, "HSE06": 4.19, "DD-RSH-CAM": 4.5}, {"member": "ZrSiO4 (I4_1/amd)", "note": "It is (+1/−1) in HSE06 and DD-RSH-CAM. It isn't settled in r²SCAN.", "HSE06": 5.86, "DD-RSH-CAM": 6.39}], "agreement": {"margin": 0.05, "all methods": {"on_each_member's_sign": {"agree": 7, "disagree": 0}, "on_each_pair's_order": {"agree": 19, "disagree": 0, "too_close_to_tell": 2}}, "DD-RSH-CAM against HSE06": {"on_each_member's_sign": {"agree": 7, "disagree": 0}, "on_each_pair's_order": {"agree": 20, "disagree": 0, "too_close_to_tell": 1}, "mean_difference": 0.387, "mean_absolute_difference_as_percent_of_the_mean_size": 8.3, "mean_absolute_difference_in_changes_between_members_as_percent_of_their_mean_size": 21.6}, "r²SCAN against HSE06": {"on_each_member's_sign": {"agree": 5, "disagree": 0}, "on_each_pair's_order": {"agree": 8, "disagree": 0, "too_close_to_tell": 2}, "mean_difference": 0.116, "mean_absolute_difference_as_percent_of_the_mean_size": 2.6, "mean_absolute_difference_in_changes_between_members_as_percent_of_their_mean_size": 14.6}}}, {"quantity": "the acceptor level, at which it turns negative, in eV above the valence-band top", "methods_and_checks": ["Each member is one guest atom in a supercell at one k-point, corrected for the cell's size, and usually by a larger cell in r²SCAN, which in narrow gaps has four. With VASP its structures were searched for in PBEsol and relaxed in r²SCAN, with rVV10 where that is named. The hybrids HSE06 and DD-RSH-CAM, in our DFT code, start mainly from those and from each other's, and r²SCAN's levels are set against HSE06's band edges, so the three aren't independent. Spin–orbit coupling is left out. Where an element has several sites, members may be on different ones. A value that isn't settled is left out, and the members' own records have further doubts. On 104 measured levels r²SCAN was 14% of the gap off on average, which passed our mark. It missed on 3d metals on a site and in Ge. On 105 measured levels HSE06 was 13% of the gap off on average, which passed our mark. It missed on 3d metals on a site, on interstitials and in Ge. On 98 measured levels DD-RSH-CAM was 16% of the gap off on average, which passed our mark. It missed on 3d metals on a site, on interstitials, in Ge, on single acceptors, on interstitial hydrogen and on 3d metals. The tests of the method as it's run here weren't blind: the calculation, and our rules for which values count, were refined after results on those cases had been seen, though nothing was fitted to them. In earlier blind tests against measurement, all three passed our mark on hydrogen and missed it on single donors, and r²SCAN passed it on 3d metals and missed it on single acceptors. A level in the gap is never negative, so the tally of signs says nothing here."], "members": [{"member": "ZrO2 (P2_1/c)", "note": "It is (+1/−1) in each method.", "r²SCAN": 0.88, "HSE06": 1.02, "DD-RSH-CAM": 1.71}, {"member": "HfZrO4 (Cmmm)", "note": "It is (+1/−1) in HSE06. It rests on a trapped carrier's orbital in r²SCAN.", "r²SCAN": 0.58, "HSE06": 0.47, "DD-RSH-CAM": 1.39}, {"member": "HfZrO4 (P-1)", "note": "It is (+1/−1) in HSE06 and DD-RSH-CAM. It rests on a trapped carrier's orbital in r²SCAN.", "r²SCAN": 0.84, "HSE06": 0.98, "DD-RSH-CAM": 1.69}, {"member": "ZrO2 (Pca2_1)", "note": "It is (+1/−1) in each method.", "r²SCAN": 0.94, "HSE06": 1.1, "DD-RSH-CAM": 1.77}, {"member": "HfZrO4 (P2_1)", "note": "It is (+1/−1) in HSE06 and DD-RSH-CAM. It rests on a trapped carrier's orbital in r²SCAN.", "r²SCAN": 0.88, "HSE06": 1.04, "DD-RSH-CAM": 1.73}, {"member": "ZrO2 (P4_2/nmc)", "note": "It is (+1/−1) in each method.", "r²SCAN": 1.38, "HSE06": 1.52, "DD-RSH-CAM": 2.14}, {"member": "ZrSiO4 (I4_1/amd)", "note": "It is (+1/−1) in HSE06 and DD-RSH-CAM. It rests on a trapped carrier's orbital in r²SCAN.", "r²SCAN": 0.88, "HSE06": 0.59, "DD-RSH-CAM": 1.61}], "agreement": {"margin": 0.05, "all methods": {"on_each_member's_sign": {"agree": 7, "disagree": 0}, "on_each_pair's_order": {"agree": 14, "disagree": 0, "too_close_to_tell": 7}}, "HSE06 against r²SCAN": {"on_each_member's_sign": {"agree": 7, "disagree": 0}, "on_each_pair's_order": {"agree": 15, "disagree": 0, "too_close_to_tell": 6}, "mean_difference": 0.0486, "mean_absolute_difference_as_percent_of_the_mean_size": 17.9, "mean_absolute_difference_in_changes_between_members_as_percent_of_their_mean_size": 72.7}, "DD-RSH-CAM against r²SCAN": {"on_each_member's_sign": {"agree": 7, "disagree": 0}, "on_each_pair's_order": {"agree": 14, "disagree": 0, "too_close_to_tell": 7}, "mean_difference": 0.809, "mean_absolute_difference_as_percent_of_the_mean_size": 88.7, "mean_absolute_difference_in_changes_between_members_as_percent_of_their_mean_size": 21.5}}}]}